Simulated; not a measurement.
{"formula": "KAgBaCl4", "space_group": "P2_1/m", "property": "band gap", "method": {"name": "HSE06, without phonons or spin–orbit coupling, but for the values that name the coupling", "program": "dft"}, "notes": ["HSE06's band edges were sought on its k-mesh, at points where the ground state's bands lie at or near their edges, and where its own levels pointed to a narrower gap. So a place that symmetry doesn't fix is usually taken from those bands, and is only rough.", "Coordinates of k are in the reciprocal axes of the conventional cell."], "structure": {"cell": {"a": 7.23, "b": 6.813, "c": 8.618, "beta": 108.64}, "sites": [["K", "2e", 0.2396, 0.25, 0.0587], ["Ag", "2e", 0.7528, 0.25, 0.7054], ["Ba", "2e", 0.2385, 0.25, 0.5619], ["Cl", "2e", 0.5598, 0.25, 0.8939], ["Cl", "2e", 0.5632, 0.25, 0.3973], ["Cl", "4f", 0.0195, 0.5109, 0.7414]], "relaxed_in": "r²SCAN+rVV10", "starting_structure": "a calculated one from the Alexandria database"}, "values": {"band_gap_eV": 4.65, "gap_type": "indirect", "valence_top_at": "near k = (0.33, 0, 0.33)", "conduction_bottom_at": "Γ", "least_direct_gap_eV": 4.69, "least_direct_gap_at": "Γ", "band_gap_with_spin_orbit_eV": 4.63}, "ground_state": {"method": "r²SCAN+rVV10", "program": "dft", "energy_above_hull_meV_per_atom": 77, "band_gap_eV": 3.73, "magnetic_order": "none"}, "notes_on_the_results": {"notes": ["The gap with spin–orbit coupling is HSE06's, less the 0.02 eV that the coupling takes from the gap in r²SCAN on this structure."], "on_the_method": {"known_error": "In our tests on ten ionic halides to which it gave 4 to 6 eV, HSE06 was 1.1 to 2.6 eV narrower than the measured band gap."}}, "run_times": {"this_property": ["HSE06 single point with band energies (14 atoms, 18 k-points, bands at 7 k-points): 10 s on 16 vCPUs (AMD EPYC).", "r²SCAN single point, 2 runs (14 atoms): 12 s (24 k-points) and 34 s (96 k-points) on 4 vCPUs (Intel Xeon).", "r²SCAN single point with band energies (14 atoms, 24 k-points, bands at 76 k-points): 14 s on 16 vCPUs (Intel Xeon).", "r²SCAN single point with band energies (14 atoms, 24 k-points, bands at 16 k-points): 19 s on 4 vCPUs (Intel Xeon).", "r²SCAN+SOC single point with band energies (14 atoms, 24 k-points, with a search for the band edges over many further k-points): 11 s on 16 vCPUs (AMD EPYC).", "Together these used 14 vCPU-minutes.", "Of these, the runs added for a study of the band edges with spin–orbit coupling (methods run: r²SCAN, r²SCAN+SOC) used 11 vCPU-minutes.", "A calculation may also rest on runs that weren't added for it."]}}